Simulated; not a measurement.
{"formula": "Ca2YSbO6", "space_group": "R-3", "property": "lattice thermal conductivity", "of": {"temperature_K": 300}, "method": {"name": "the phonons' Boltzmann equation with three-phonon, four-phonon and isotope scattering, and wave-like tunnelling between branches, on forces from r²SCAN", "program": "The DFT code, phono3py 4.13 and FourPhonon 1.3, with our own scripts for the force constants", "known_error": "In our test of r²SCAN near 300 K on 44 crystals that are bonded in three dimensions, it lay typically 13% above single crystals' measured values and 50% above polycrystals', and one in ten was off by a factor of 2."}, "notes": ["The crystal is taken as perfectly ordered, and any mixing of its elements on one kind of site, as in a solid solution, would usually lower the conductivity, and greatly if their masses differ widely.", "The conductivity is a mean over directions, for the perfect lattice as it is at 0 K, whether or not that survives to this temperature.", "The force constants were fitted to the forces in 142 randomly displaced supercells, with Born charges found by perturbation theory with r²SCAN.", "The strongest bonds set the cubic forces' share, which says little of a loosely held atom.", "The carriers' medians are weighted by the heat that each mode carries, and that of the free path needn't be the product of the other two. These medians follow whichever modes still carry the heat, so more scattering can raise them.", "Branches are counted from the lowest at each wavevector.", "The phonons' mesh has 1,215 wavevectors, and a listed mode's share of the heat is that of all its equivalent wavevectors together. The modes nearest Γ also stand for the longer waves that the mesh misses, so their shares, and those of the lowest frequencies, depend on the mesh.", "Tunnelling between branches is in the conductivity, and is left out of the shares of the heat and of the medians.", "Wavevectors q are in the reciprocal axes of the conventional cell.", "The values leave out spin–orbit coupling.", "The remaining notes are on the crystal's structure and ground state.", "The gap in r²SCAN is typically 20 to 30% too narrow, by our tests."], "values": {"conductivity_W_per_m_K": 4.1, "conductivity_by_axis_W_per_m_K": {"a": 4.3, "b": 4.3, "c": 3.6}, "isotopically_pure_conductivity_W_per_m_K": 4.1, "conductivity_in_100_nm_grains_W_per_m_K": 3.0, "conductivity_by_axis_within_one_100_nm_grain_W_per_m_K": {"a": 3.3, "b": 3.3, "c": 2.5}, "frequency_below_which_heat_is_carried_in_100_nm_grains_cm-1": {"50%": 94, "90%": 278}, "percent_of_heat_by_the_lowest_three_branches_in_100_nm_grains": 59, "lattice_thermal_diffusivity_mm2_per_s": 1.7, "isochoric_heat_capacity_MJ_per_m3_K": 2.45, "heat_carriers": {"median_free_path_nm": 23, "median_speed_km_per_s": 3.6, "median_lifetime_ps": 6.5, "percent_of_heat_capacity_that_carries_half_the_heat": 0.58}, "frequency_below_which_heat_is_carried_cm-1": {"50%": 65, "90%": 245}, "percent_of_heat_by_frequency_cm-1": {"0 to 50": 29, "50 to 100": 38, "100 to 150": 9, "150 to 200": 9, "200 to 250": 6, "250 to 300": 3, "300 to 350": 1, "350 to 400": 2, "over 400": 4}, "percent_of_heat_by_branch": {"1": 16, "2": 33, "3": 22, "4": 1, "5": 2, "6": 3, "7 to 30": 23}, "modes_that_carry_the_most_heat": [{"branch": 3, "at": "q = (1/9, 0, 0)", "equivalent_wavevectors": 6, "frequency_cm-1": 56, "speed_km_per_s": 7.3, "lifetime_ps": 13, "percent_of_heat": 6.2}, {"branch": 2, "at": "q = (1/9, 0, 0)", "equivalent_wavevectors": 6, "frequency_cm-1": 31, "speed_km_per_s": 4.3, "lifetime_ps": 33, "percent_of_heat": 5.3}, {"branch": 3, "at": "q = (0, 0, 1/5)", "equivalent_wavevectors": 2, "frequency_cm-1": 32, "speed_km_per_s": 6.5, "lifetime_ps": 50, "percent_of_heat": 3.9}, {"branch": 2, "at": "q = (1/9, 0, 1/5)", "equivalent_wavevectors": 6, "frequency_cm-1": 38, "speed_km_per_s": 4.2, "lifetime_ps": 28, "percent_of_heat": 3.6}, {"branch": 3, "at": "q = (0, 1/9, 1/5)", "equivalent_wavevectors": 6, "frequency_cm-1": 64, "speed_km_per_s": 7.0, "lifetime_ps": 8.9, "percent_of_heat": 3.1}, {"branch": 1, "at": "q = (1/9, 0, 1/5)", "equivalent_wavevectors": 6, "frequency_cm-1": 36, "speed_km_per_s": 4.0, "lifetime_ps": 24, "percent_of_heat": 2.7}, {"branch": 2, "at": "q = (0, 1/9, 1/5)", "equivalent_wavevectors": 6, "frequency_cm-1": 34, "speed_km_per_s": 3.7, "lifetime_ps": 25, "percent_of_heat": 2.4}, {"branch": 1, "at": "q = (1/9, 0, 0)", "equivalent_wavevectors": 6, "frequency_cm-1": 27, "speed_km_per_s": 3.6, "lifetime_ps": 19, "percent_of_heat": 2.1}], "heat_capacity_weighted_anharmonic_linewidth_percent_of_frequency": 3.8, "cubic_forces_at_classical_thermal_displacements_percent_of_harmonic": 14, "four_phonon_percent_of_heat_carrying_phonons_scattering": 12, "tunnelling_percent_of_conductivity": 13}, "structure": {"cell": {"a": 5.765, "c": 13.951}, "sites": [["Ca", "6c", 0, 0, 0.2703], ["Y", "3a", 0, 0, 0], ["Sb", "3b", 0, 0, 0.5], ["O", "18f", 0.0331, 0.416, 0.2506]], "relaxed_in": "r²SCAN", "starting_structure": "a calculated one, made by putting other elements into a structure from the Materials Project or the Crystallography Open Database and relaxing it with the learned potential PET-OMat"}, "ground_state": {"method": "r²SCAN", "program": "dft", "energy_above_hull_meV_per_atom": 26, "magnetic_order": "none"}, "notes_on_the_results": {"notes": ["The conductivity would be 14% higher without four-phonon scattering, and unchanged in the relaxation-time approximation.", "Our own correction for the longest sound waves, which phono3py's mesh samples poorly, gives 12% of the conductivity.", "The grains' walls are taken to scatter every phonon. The conductivity in grains includes 0.53 W/(m K) of tunnelling, which was calculated again with the walls' scattering added to the modes' widths. The values by axis within one grain include tunnelling.", "Tunnelling isn't calculated again for the mean values without four-phonon scattering and with one isotope of each element, but is held at 0.53 W/(m K).", "By the fitted force constants, the lowest optical mode at Γ is 131 cm⁻¹, moving the atoms mostly along c, with 70% of its kinetic energy on Ca and 25% on O; and the lowest mode of the waves that double the cell, at q = (0, 1/2, 1), is 84 cm⁻¹, with 47% of its kinetic energy on Ca, 24% on Sb and 22% on O. A mode can be low because its atoms are heavy, so these shares needn't show which atom is held most loosely.", "A separate calculation of its harmonic spectrum, by frozen waves, found no imaginary mode at its own wavevectors.", "The remaining notes are on the crystal's structure and ground state.", "The crystal lies 26 meV per atom above another structure of this formula, one from our own calculations in space group P2_1/c."]}, "run_times": {"this_property": ["Drawing of randomly displaced supercells: 1 s on 4 vCPUs (AMD EPYC).", "r²SCAN single point, 112 runs: from 11 s (30 atoms, 9 k-points) to 41 s (40 atoms, 12 k-points) on 4 vCPUs, summing to 39 min.", "r²SCAN single point, 34 runs (50 atoms): from 6 s (9 k-points) to 12 s (12 k-points) on 16 vCPUs (AMD EPYC), summing to 4.8 min.", "r²SCAN DFPT permittivity and Born charges with their ground state (10 atoms, 4×4×4 k-mesh, further k-points of its own for the field's response): 9 s on 4 vCPUs (AMD EPYC 9R45).", "phono3py and FourPhonon, phonon Boltzmann transport with three-phonon scattering and randomly sampled four-phonon processes, after a fit of force constants to given forces (10 atoms, 1,215 three-phonon q-points): 4.8 min on 16 vCPUs (AMD EPYC).", "Together these used 5.1 vCPU-hours."]}}